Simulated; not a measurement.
{"material": "amorphous Li₃₅Al₃₄Si₃₁ oxide", "family": "silicate glasses and oxynitrides", "design": {"base": "Al", "second": "Si", "second_percent": 31, "third": "Li", "third_percent": 35, "fourth": null, "fourth_percent": 0, "nitrogen": 0}, "nominal_atomic_percent": {"Al": 14.75, "Li": 15.18, "O": 56.62, "Si": 13.45}, "method": "One cell of this glass, which learned potentials quenched from the melt and DFT then relaxed. One cell's values scatter about the glass's. Springs kept the hot anions from pairing. So fast a quench leaves more disorder than a real glass has, and the composition may really crystallise or unmix. VASP then calculated the cells in r²SCAN+rVV10 at one k-point, without spin. A cell counts as relaxed if no force is over 0.15 eV/Å. A learned potential proposes how the ions follow a strain or a field, and directions in which it slides are pinned. That can leave one cell's modulus a fifth too high. The moduli are Voigt's averages, an upper bound. Neighbours are counted within 1.32 times the cation's usual distance to its three nearest anions, and their means are over the cations. The mean bond length averages each kind of bond's median. The formation energy is from the elements' crystals and molecules, whose runs had their own cutoff and k-meshes, with no correction. The electrons' responses are plain r²SCAN's. The spectrum is of independent electrons on a finer mesh, with the empty bands raised by HSE06's shift. Tauc's line is fitted where α is 30,000 to 200,000 per cm, and no gap is given where it ends well below the cells' lowest transitions. The index is at 633 nm, from ε∞ in a finite field, with that spectrum's dispersion.", "check_against_measurements": {"summary": "Against measurements on dense films and bulk glasses of oxides and oxynitrides, this method's mean error, and its root-mean-square error in a change, were: density 1% low and 5% (45 cases); Young's modulus 18% low and 21% (29 cases); index 1% high and 3% (34 cases); dielectric constant κ 3% low and 37% (76 cases); Tauc gap 13% low and 23% (31 cases, and 1 with no value). Over amorphous materials of all sorts, they were 1% high and 2% for 50 bond lengths, and 1% high and 13% for 53 coordination numbers. No formation energy or thermal conductivity was compared.", "properties": {"density": {"bar": "met", "least_change_taken_as_resolved": "12%"}, "Young's modulus": {"bar": "missed, with an error in a change of 21% (23% among films), against a bar of 11% and 64% for predicting no change", "least_change_taken_as_resolved": "26%"}, "refractive index": {"bar": "missed, with an error in a change of 4.1% among films, against a bar of 3.5% and 19% for predicting no change", "least_change_taken_as_resolved": "7%"}, "dielectric constant κ": {"bar": "missed, with an error in a change of 37% (45% among films), against a bar of 15% and 90% for predicting no change", "least_change_taken_as_resolved": "45%"}, "Tauc gap": {"bar": "missed, with an error in a change of 23%, against a bar of 9% and 39% for predicting no change", "least_change_taken_as_resolved": "26%"}, "mean bond length": {"bar": "missed, with an error in a change of 2.7% among films, against a bar of 2% and 22% for predicting no change", "least_change_taken_as_resolved": "4%"}, "mean coordination number": {"bar": "missed, with an error in a change of 13% (15% among films), against a bar of 10% and 69% for predicting no change", "least_change_taken_as_resolved": "17%"}}}, "atoms_in_the_cell": {"Al": 15, "Li": 15, "O": 58, "Si": 14}, "density_g_per_cm3": 2.566, "youngs_modulus_gpa": 77.874, "mean_coordination": 4.091, "mean_bond_length_angstrom": 1.819, "formation_energy_ev_per_atom": -2.961, "static_dielectric_constant": 6.999, "refractive_index": 1.576, "tauc_gap_ev": 6.356, "bulk_modulus_gpa": 57.99, "shear_modulus_gpa": 30.511, "electronic_dielectric_constant": 2.453, "hse06_gap_between_levels_at_gamma_ev": 6.096, "failures": [], "structure_from_the_learned_potential": {"cubic_cell_side_angstrom": 10.59, "positions_angstrom": {"Al": [[1.248, 2.723, 1.47], [0.437, 7.708, 8.264], [0.576, 0.113, 0.515], [2.409, 1.716, 5.01], [3.171, 6.75, 9.64], [9.405, 8.107, 0.143], [1.245, 9.533, 5.921], [1.34, 7.489, 0.768], [8.489, 1.631, 0.164], [4.293, 2.96, 2.146], [4.216, 7.441, 2.06], [9.023, 3.431, 8.351], [7.668, 1.43, 6.58], [10.294, 6.315, 2.552], [8.032, 0.92, 3.427]], "Li": [[6.341, 6.187, 6.278], [2.595, 9.93, 8.497], [5.495, 1.288, 4.291], [3.449, 10.19, 1.233], [9.328, 10.027, 8.564], [5.971, 0.719, 8.924], [7.233, 6.445, 2.945], [2.302, 5.187, 2.732], [0.46, 1.474, 7.155], [0.92, 6.851, 5.103], [7.091, 4.22, 0.488], [4.034, 1.265, 7.444], [7.002, 3.924, 4.111], [0.272, 0.598, 3.667], [10.223, 4.734, 10.486]], "O": [[2.243, 0.239, 10.364], [9.945, 6.532, 0.789], [2.696, 3.508, 1.919], [5.005, 3.489, 3.677], [3.944, 8.909, 2.993], [0.213, 3.886, 6.217], [5.082, 4.496, 6.981], [3.187, 7.666, 0.619], [7.415, 10.311, 6.909], [3.49, 5.115, 5.145], [6.0, 8.042, 6.94], [5.906, 7.293, 1.524], [7.899, 8.774, 0.655], [9.499, 3.092, 4.024], [0.164, 5.363, 4.05], [9.116, 7.469, 3.197], [4.04, 5.908, 2.849], [6.574, 0.373, 2.705], [9.113, 1.885, 7.479], [0.583, 6.457, 6.993], [8.579, 1.972, 1.994], [9.684, 0.496, 10.233], [3.478, 2.599, 6.11], [1.267, 2.624, 10.296], [6.229, 2.106, 7.475], [0.343, 8.963, 0.751], [9.519, 8.15, 9.001], [8.578, 3.226, 10.053], [0.012, 8.576, 5.06], [2.155, 1.297, 8.042], [1.02, 9.223, 7.614], [3.766, 7.614, 8.287], [5.958, 4.047, 9.31], [4.478, 1.293, 1.619], [4.711, 10.078, 8.235], [1.409, 6.981, 9.598], [7.992, 4.59, 2.39], [3.864, 2.466, 9.635], [9.186, 10.237, 3.684], [2.835, 8.998, 5.402], [6.035, 7.999, 9.5], [5.45, 9.777, 5.083], [1.504, 2.969, 4.167], [1.381, 6.774, 2.343], [6.156, 5.664, 4.501], [3.59, 0.671, 4.229], [6.794, 1.132, 0.083], [10.439, 4.464, 8.602], [3.631, 5.143, 9.951], [2.384, 4.6, 7.487], [5.368, 9.692, 0.698], [7.812, 8.474, 5.104], [10.479, 3.882, 1.7], [7.722, 4.282, 7.422], [0.806, 1.09, 1.961], [1.085, 0.641, 5.468], [7.39, 1.711, 4.864], [5.277, 3.796, 0.992]], "Si": [[4.561, 3.884, 10.146], [6.369, 8.401, 0.444], [5.861, 0.54, 1.282], [3.56, 4.167, 6.458], [3.918, 9.662, 4.42], [0.241, 3.852, 4.605], [9.198, 8.693, 4.249], [6.677, 9.197, 5.999], [2.365, 1.715, 9.561], [0.779, 4.903, 7.374], [5.089, 8.517, 8.261], [6.268, 3.706, 7.775], [4.734, 5.093, 4.043], [9.11, 3.474, 2.462]]}}, "structure_relaxed_by_dft": {"cubic_cell_side_angstrom": 10.58, "positions_angstrom": {"Al": [[1.25, 2.724, 1.455], [0.428, 7.704, 8.249], [0.572, 0.111, 0.503], [2.411, 1.716, 5.004], [3.161, 6.733, 9.629], [9.398, 8.101, 0.135], [1.243, 9.529, 5.912], [1.332, 7.473, 0.768], [8.475, 1.633, 0.168], [4.279, 2.946, 2.15], [4.205, 7.424, 2.062], [9.015, 3.435, 8.351], [7.658, 1.433, 6.579], [10.284, 6.31, 2.551], [8.008, 0.927, 3.423]], "Li": [[6.383, 6.183, 6.291], [2.59, 9.92, 8.482], [5.472, 1.357, 4.311], [3.438, 10.157, 1.218], [9.309, 10.022, 8.539], [5.975, 0.71, 8.923], [7.227, 6.43, 2.932], [2.288, 5.179, 2.765], [0.452, 1.488, 7.142], [0.935, 6.852, 5.084], [7.085, 4.235, 0.495], [4.059, 1.258, 7.438], [7.034, 3.899, 4.16], [0.275, 0.58, 3.65], [10.195, 4.742, 10.484]], "O": [[2.238, 0.236, 10.342], [9.956, 6.531, 0.786], [2.692, 3.512, 1.913], [5.0, 3.461, 3.684], [3.943, 8.894, 2.991], [0.212, 3.885, 6.216], [5.073, 4.496, 6.987], [3.18, 7.647, 0.617], [7.42, 10.302, 6.902], [3.485, 5.105, 5.138], [6.006, 8.026, 6.935], [5.896, 7.274, 1.525], [7.895, 8.759, 0.661], [9.484, 3.092, 4.022], [0.162, 5.356, 4.04], [9.104, 7.461, 3.183], [4.047, 5.889, 2.847], [6.547, 0.395, 2.704], [9.1, 1.887, 7.483], [0.585, 6.457, 6.979], [8.562, 1.974, 1.993], [9.666, 0.495, 10.22], [3.482, 2.594, 6.106], [1.275, 2.633, 10.273], [6.222, 2.102, 7.477], [0.344, 8.953, 0.741], [9.498, 8.139, 8.983], [8.571, 3.232, 10.054], [0.013, 8.576, 5.044], [2.156, 1.295, 8.017], [1.006, 9.222, 7.604], [3.762, 7.588, 8.272], [5.961, 4.05, 9.311], [4.446, 1.288, 1.59], [4.708, 10.06, 8.221], [1.404, 6.98, 9.582], [7.993, 4.601, 2.386], [3.872, 2.459, 9.61], [9.158, 10.226, 3.666], [2.835, 8.998, 5.404], [6.034, 7.983, 9.49], [5.45, 9.766, 5.08], [1.51, 2.972, 4.168], [1.382, 6.786, 2.358], [6.163, 5.639, 4.512], [3.593, 0.678, 4.218], [6.785, 1.129, 0.08], [10.424, 4.474, 8.602], [3.626, 5.131, 9.949], [2.381, 4.598, 7.489], [5.36, 9.674, 0.697], [7.81, 8.456, 5.103], [10.475, 3.882, 1.698], [7.718, 4.284, 7.413], [0.804, 1.094, 1.945], [1.083, 0.643, 5.453], [7.379, 1.726, 4.865], [5.274, 3.78, 1.005]], "Si": [[4.56, 3.872, 10.144], [6.363, 8.385, 0.447], [5.839, 0.541, 1.275], [3.555, 4.163, 6.458], [3.922, 9.657, 4.415], [0.24, 3.848, 4.603], [9.185, 8.685, 4.234], [6.675, 9.187, 5.995], [2.368, 1.713, 9.539], [0.778, 4.905, 7.372], [5.084, 8.495, 8.25], [6.262, 3.707, 7.775], [4.738, 5.073, 4.044], [9.104, 3.472, 2.455]]}}, "run_times": ["melt and quench on the learned potential PET-MAD-S 1.6 (with VASP's single points, to correct its pressure), 6 runs (99 to 102 atoms): 5,829 to 6,080 s each on 4 vCPUs (Intel Xeon).", "r²SCAN+rVV10 relaxation in VASP, 6 runs (99 to 102 atoms): 238 to 414 s each on 16 vCPUs (AMD EPYC).", "r²SCAN response to a field in VASP, 4 runs (99 to 102 atoms): 467 to 572 s each on 16 vCPUs (AMD EPYC, Intel Xeon).", "r²SCAN+rVV10 force constants in VASP, 4 runs (99 to 102 atoms): 335 to 556 s each on 16 vCPUs (AMD EPYC, Intel Xeon).", "r²SCAN+rVV10 elastic constants in VASP, 6 runs (99 to 102 atoms): 578 to 1,043 s each on 16 vCPUs (AMD EPYC, Intel Xeon).", "HSE06 levels in VASP, 4 runs (99 to 102 atoms): 109 to 127 s each on 16 vCPUs (AMD EPYC).", "r²SCAN optical spectrum in VASP, 4 runs (99 to 102 atoms): 316 to 548 s each on 16 vCPUs (AMD EPYC, Intel Xeon)."]}